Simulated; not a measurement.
{"formula": "AgBO2", "space_group": "Cc", "property": "elastic stiffness", "method": {"name": "r²SCAN, from the stresses under strains of about 1% with the atoms relaxed, at 0 K", "program": "dft", "known_error": "In our tests of r²SCAN on semiconductors and insulators without moments, the bulk modulus was typically 6% from the measured one (167 crystals), and the shear modulus 4%, mostly too high (57)."}, "notes": ["The constants are the independent ones, in Voigt's notation, with x along a and y in the plane of a and b.", "The first three moduli are a polycrystal's, as Hill's means of Reuss's and Voigt's bounds, and they give the sound speeds and the Debye temperature. The hydrostatic bulk modulus is a single crystal's, in the limit of zero pressure. The minimum conductivity is Cahill's estimate of what vibrations alone would carry in the same solid fully disordered, at high temperature, and isn't the crystal's.", "An elastically stable crystal can still have unstable vibrations.", "The remaining notes are on the crystal's structure and ground state.", "r²SCAN puts Cu's and Ag's filled d levels too high, so such a compound's gap is typically 0.8 to 1.5 eV too narrow, and can close."], "caution": "Some of these results are doubtful; see the notes after them.", "structure": {"cell": {"a": 4.263, "b": 12.31, "c": 4.413, "beta": 99.51}, "sites": [["Ag", "4a", 0, 0.2405, 0], ["B", "4a", 0.1445, 0.0493, 0.6115], ["O", "4a", 0.0832, 0.0366, 0.2938], ["O", "4a", 0.2612, 0.1445, 0.7315]], "relaxed_in": "r²SCAN", "starting_structure": "a calculated one from the Open Quantum Materials Database"}, "values": {"bulk_modulus_GPa": 24.6, "shear_modulus_GPa": 11.1, "young_modulus_GPa": 28.9, "poisson_ratio": 0.3, "elastically_stable": true, "elastic_constants_GPa": {"C11": 14.7, "C12": 17.2, "C13": 23.8, "C22": 55.6, "C23": 24.4, "C33": 151, "C44": 14.1, "C55": 14.0, "C66": 7.7, "C15": 3.6, "C25": -6.9, "C35": -12.2, "C46": -6.7}, "density_g_per_cm3": 4.38, "hydrostatic_bulk_modulus_GPa": 10.1, "bulk_modulus_bounds_GPa": [10.1, 39.1], "shear_modulus_bounds_GPa": [4.6, 17.6], "universal_anisotropy_index": 17, "bulk_over_shear_modulus": 2.22, "young_moduli_along_x_y_z_GPa": [3.8, 22.1, 74.3], "linear_compressibilities_along_x_y_z_per_TPa": [141, -26.3, -16.5], "longitudinal_sound_speed_km_per_s": 3.0, "transverse_sound_speed_km_per_s": 1.59, "mean_sound_speed_km_per_s": 1.78, "debye_temperature_K": 218, "minimum_lattice_thermal_conductivity_W_per_m_K": 0.58}, "ground_state": {"method": "r²SCAN", "program": "dft", "energy_above_hull_meV_per_atom": 63, "magnetic_order": "none"}, "notes_on_the_results": {"notes": ["The crystal is so anisotropic that its polycrystal's moduli are only a rough guide.", "The remaining notes are on the crystal's structure and ground state.", "Another structure of this formula, one from the Materials Project in space group Pbcn, lies 63 meV per atom below the crystal."]}, "run_times": {"this_property": ["r²SCAN relaxation in a fixed cell for the elastic constants, 9 runs (8 atoms, 192 k-points): from 4 s (2 steps) to 21 s (6 steps) on 16 vCPUs (AMD EPYC), summing to 2.0 min."]}}